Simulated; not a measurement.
{"formula": "Li3W(PO4)2", "space_group": "C2/m", "property": "Bader charges", "method": {"name": "r²SCAN+U (U = 3 eV on W), with Bader's analysis of the density", "program": "our DFT code", "known_error": "In our tests on over 100 crystals, our DFT code's and VASP's mean charges of an element differed by 0.01 e in the median, and by about 0.3 e at most, in perchlorates, where our DFT code's match a calculation with all the electrons."}, "notes": ["Sites are numbered by element in the order of the structure's list, and are given only where an element's atoms differ by 0.05 e or more.", "A Bader charge is not an oxidation state: in a salt it's usually smaller, and in an alloy it also counts how the atoms share the space.", "Our own script averages the atoms' charges, and gives any maximum of the density on a bond between two like atoms of a non-metal or metalloid to those atoms.", "The values leave out spin–orbit coupling.", "The remaining notes are on the crystal's structure and ground state.", "The gap in r²SCAN+U may be too narrow, but a U on Mo or W can also open a gap in a crystal that is really a metal.", "The magnetic orders were compared without spin–orbit coupling, which is strong on W, and can change which is lowest.", "r²SCAN+U can choose the wrong magnetic order, or give one to a crystal that really has none."], "caution": "The crystal's structure or ground state is in some doubt; see the notes after the results.", "structure": {"cell": {"a": 8.342, "b": 5.529, "c": 6.136, "beta": 90.19}, "sites": [["Li", "2a", 0, 0, 0], ["Li", "4i", 0.3339, 0, 0.2196], ["W", "2c", 0, 0, 0.5], ["P", "4i", 0.3512, 0, 0.7376], ["O", "4i", 0.2425, 0, 0.9326], ["O", "4i", 0.2546, 0, 0.5227], ["O", "8j", 0.0332, 0.2771, 0.2589]], "relaxed_in": "r²SCAN+U (U = 3 eV on W)", "starting_structure": "a calculated one from the Alexandria database"}, "values": {"mean_charges_e": {"Li": 0.91, "W": 2.12, "P": 3.87, "O": -1.57}, "charges_of_unlike_sites_e": {"O1": -1.61, "O2": -1.56, "O3": -1.57}, "mean_basin_volumes_Å3": {"Li": 3.2, "W": 13.2, "P": 2.8, "O": 14.1}}, "ground_state": {"method": "r²SCAN+U", "program": "our DFT code", "energy_above_hull_meV_per_atom": 31, "magnetic_order": "antiferromagnetic"}, "notes_on_the_results": {"notes": ["The remaining notes are on the crystal's structure and ground state.", "The lowest calculated mixture of competing phases rests on the fitted energy of W, with which that metal's compounds are usually off by 0.1 eV for each of its atoms, and seldom by over 0.3. Alloys and other metal-rich compounds of W are left out in r²SCAN+U, and one of them might lower the mixture."]}, "run_times": {"this_property": ["Our DFT code, r²SCAN+U single point with Bader charges (28 atoms, 144 k-points, spin-polarised): 54 s on 16 vCPUs (Intel Xeon)."]}}